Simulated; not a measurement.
{"formula": "C18H6Br2N2O2", "space_group": "P2_1/c", "property": "band gap", "method": {"name": "HSE06, without phonons or spin–orbit coupling, but for the values that name the coupling", "program": "dft", "known_error": ""}, "notes": ["Coordinates of k are in the reciprocal axes of the conventional cell."], "structure": {"cell": {"a": 6.859, "b": 7.586, "c": 14.596, "beta": 114.59}, "sites": [["C", "4e", 0.0027, 0.0455, 0.4146], ["C", "4e", 0.0564, 0.1157, 0.3318], ["C", "4e", 0.1722, 0.0879, 0.5078], ["C", "4e", 0.2687, 0.2014, 0.3844], ["C", "4e", 0.3344, 0.6732, 0.4862], ["C", "4e", 0.3386, 0.1821, 0.4892], ["C", "4e", 0.3918, 0.2152, 0.8428], ["C", "4e", 0.4084, 0.654, 0.59], ["C", "4e", 0.4624, 0.7445, 0.9453], ["H", "4e", 0.1786, 0.6228, 0.4365], ["H", "4e", 0.3349, 0.1959, 0.7623], ["H", "4e", 0.4051, 0.7316, 0.8642], ["O", "4e", 0.0492, 0.6002, 0.2583], ["N", "4e", 0.1724, 0.0432, 0.5963], ["Br", "4e", 0.2328, 0.5395, 0.6434]], "relaxed_in": "r²SCAN+rVV10", "starting_structure": "a measured one from the Crystallography Open Database"}, "values": {"band_gap_eV": 1.89, "gap_type": "indirect", "valence_top_at": "zone-boundary point k = (0.5, 0.5, −0.5)", "conduction_bottom_at": "zone-boundary point k = (0.5, 0, 0)", "least_direct_gap_eV": 1.93, "least_direct_gap_at": "zone-boundary point k = (0.5, 0.5, −0.5)", "band_gap_with_spin_orbit_eV": 1.89}, "ground_state": {"method": "r²SCAN+rVV10", "program": "dft", "energy_above_hull_meV_per_atom": 332, "band_gap_eV": 1.24, "magnetic_order": "none"}, "notes_on_the_results": {"notes": ["Spin–orbit coupling doesn't change the gap in r²SCAN on this structure, and so is taken not to change HSE06's."]}, "run_times": {"this_property": ["HSE06 single point with band energies (60 atoms, 18 k-points, bands at 6 k-points): 96 s on 32 vCPUs (Intel Xeon).", "r²SCAN single point, 2 runs (60 atoms): 5 s (18 k-points) and 15 s (75 k-points) on 16 vCPUs (AMD EPYC).", "r²SCAN single point with band energies, 4 runs (60 atoms, 18 k-points): from 12 s (bands at 16 k-points) to 29 s (bands at 65 k-points) on 16 vCPUs (AMD EPYC), summing to 83 s.", "r²SCAN+SOC single point with band energies (60 atoms, 18 k-points, with a search for the band edges over many further k-points): 35 s on 16 vCPUs (AMD EPYC).", "Together these used 88 vCPU-minutes.", "Of these, the runs added for a study of the band edges with spin–orbit coupling (methods run: r²SCAN, r²SCAN+SOC) used 37 vCPU-minutes.", "A calculation may also rest on runs that weren't added for it."]}}